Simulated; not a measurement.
{"material": "amorphous SiO₂/largely crystalline HfO₂ with an oxide layer of 50% Al and 50% Na", "family": "dipole layers between amorphous silica and largely crystalline hafnia", "design": {"dopant": "Na", "codopant": "Al", "share": 50}, "added_cations_1e14_per_cm2": {"Al": 3.63, "Na": 3.63}, "method": "Learned potentials made this structure. NEP89 quenched the two films, and PET-MAD relaxed them, and then, with every mass set to 25 u, melted the middle of the stack at 5000 K, held it at 3200 K for 4.5 ps, cooled it to 1400 K in 9 ps and then to 100 K, and relaxed it. r²SCAN at 500 eV (PAW, Γ point, dipole correction) then relaxed it for up to 12 steps, towards 0.12 eV/Å. Atoms tagged 0 stayed where the potentials put them, and those tagged 2 moved as one body. The undoped stacks' and crystalline oxides' values were calculated beforehand in the DFT code, with the same PAW files. A threshold shift is the vacuum step of a blank, which is the same stack with a layer of HfO₂, less this stack's.", "check_against_measurements": "This method missed its check: for six elements, differences between mean shifts were 0.32 V off, where 0.25 was allowed and predicting no change gives 0.44. That supports a large change's direction, and not its size. The other quantities are unchecked. Measured with Al alone, in other stacks: +40 mV for each 10¹⁴/cm² (Suarez-Segovia et al., IEEE Electron Device Letters), and +0.12 V for 0.56 nm of its oxide (Zheng et al., IEEE Transactions on Electron Devices, 2022). No measured shift was compared for Na.", "limits": "There is no silicon channel, gate metal or fixed charge, and the layer was put at the interface by hand. The potentials have no explicit long-range electrostatics. PET-MAD's energies favour large dipoles more than r²SCAN's do, so it probably exaggerates differences between layers. The slab's free faces can set its gap. The melt's height is fixed by an assumed volume for each oxide, which the added thickness mostly repeats.", "note": "This is one small glass. Its step scatters from glass to glass by 0.6 to 1.2 V, depending on the layer, so only the mean of many is a prediction. A state's shares are as the DFT code divides it among the atoms, and another division would give other shares.", "zero_of_the_shifts": "The blank only adds HfO₂ to HfO₂, which should shift nothing, yet its vacuum step lies 0.26 ± 0.05 V from that of the stack with no layer, for an unknown cause. So the zero of these shifts is unsure by about that much, and those from the blank were mostly more negative than the measured ones.", "threshold_shift_of_all_cells_V": {"mean": -0.811, "standard_error": 0.077, "cells": 125, "mean_from_the_stack_with_no_layer": -0.545}, "r2SCAN": {"vacuum_step_hafnia_less_silica_eV": 0.044, "slab_gap_eV": 3.798, "highest_filled_state_shares": {"Si": 0.01, "O": 0.94, "Hf": 0.04, "Al": 0.02, "Na": 0.0}, "lowest_empty_state_shares": {"Si": 0.25, "O": 0.7, "Hf": 0.01, "Al": 0.01, "Na": 0.04}, "threshold_shift_V": -0.896, "largest_force_left_eV_per_angstrom": 0.107, "dopants": {"Al": {"effective_coordination_number": 3.91, "oxygen_bond_angstrom": 1.77, "share_of_its_oxygens_on_Si": 0.57, "share_of_its_oxygens_on_Hf": 0.57}, "Na": {"effective_coordination_number": 4.84, "oxygen_bond_angstrom": 2.41, "share_of_its_oxygens_on_Si": 0.79, "share_of_its_oxygens_on_Hf": 0.32}}, "Si_O_Si_bridges": 42, "oxygens_on_one_Si": 12, "O_O_bonds": 0}, "structure_from_the_learned_potentials": {"cell_angstrom": [10.5, 10.5, 28.0], "elements": "Si O Si O O O O O O Si O O O O Si Si O Si O Si O O O O Si O Si Si O O Si O O Si Si Si O O O Si O Si O O O Si Si Si Si O O O O O O O O O O O Si Si O O Si O O Si O O O O O O O Hf Hf O O Hf O O O Hf O O Hf O Hf O O Hf O Hf O O Hf Hf O O Hf O O Hf O O O O Hf Hf Hf O O O O O Hf O Hf O O O O O O O O Hf Hf O O O Hf Hf Hf O O O O O O Hf Hf O Al Al O O O Na Na O Na Al O Na O O O Al", "tags": "0001010000110101000111100111100111110110010100100001100100011101111000111121211111212121212121111122121121212222111221222221121112212212122212221111111111111111", "positions_angstrom": [[9.522, 5.212, 6.34], [1.116, 10.161, 7.551], [8.882, 2.516, 6.334], [5.072, 8.715, 15.23], [2.77, 6.05, 5.508], [8.661, 2.403, 12.458], [8.828, 3.955, 5.557], [6.67, 3.954, 8.906], [2.35, 8.626, 5.626], [1.227, 9.735, 5.961], [9.208, 7.324, 12.466], [7.09, 5.506, 12.779], [7.623, 1.512, 6.067], [4.529, 8.159, 10.156], [9.323, 7.994, 6.28], [3.463, 4.45, 9.094], [2.025, 3.406, 5.246], [4.542, 7.228, 8.791], [2.175, 1.933, 7.296], [4.437, 9.687, 14.048], [8.618, 0.823, 10.475], [0.884, 1.731, 9.679], [3.003, 2.182, 11.512], [5.944, 7.46, 7.972], [6.15, 8.318, 6.592], [4.924, 9.45, 12.485], [0.042, 7.174, 11.553], [9.82, 7.818, 9.388], [2.69, 0.263, 9.619], [8.635, 5.38, 7.708], [1.447, 2.0, 5.839], [6.381, 9.976, 10.248], [6.489, 2.277, 10.75], [7.63, 7.005, 12.827], [1.216, 3.233, 14.382], [1.96, 1.14, 10.844], [1.71, 0.561, 5.118], [4.278, 3.079, 9.328], [6.75, 7.806, 11.688], [3.375, 7.465, 6.076], [9.518, 6.581, 5.498], [8.109, 2.336, 10.997], [7.717, 8.217, 6.172], [4.419, 5.726, 9.321], [3.365, 7.484, 7.702], [2.111, 4.739, 6.222], [2.94, 3.779, 11.856], [8.258, 4.146, 8.683], [6.875, 0.624, 7.233], [3.033, 4.495, 7.517], [9.944, 7.774, 7.786], [4.809, 0.594, 14.783], [1.288, 0.356, 12.075], [5.924, 9.937, 6.685], [8.842, 2.826, 7.932], [8.492, 8.64, 9.781], [4.935, 7.755, 5.621], [0.576, 4.932, 6.72], [10.242, 9.147, 5.592], [0.385, 8.476, 10.483], [7.892, 10.121, 9.662], [5.818, 2.671, 9.334], [5.98, 1.523, 8.225], [1.346, 6.739, 12.276], [5.666, 8.838, 11.164], [8.753, 3.672, 10.199], [9.915, 6.358, 10.164], [1.67, 0.915, 8.449], [10.326, 1.927, 5.962], [8.086, 10.448, 8.078], [2.428, 4.434, 10.379], [4.223, 4.472, 12.474], [8.31, 0.993, 19.282], [9.51, 8.481, 17.162], [1.378, 4.681, 22.877], [9.282, 10.056, 15.95], [8.384, 6.126, 21.347], [9.957, 1.017, 16.972], [8.246, 6.608, 19.078], [10.29, 7.465, 18.596], [4.331, 3.512, 15.602], [1.396, 0.962, 19.28], [6.627, 2.29, 20.871], [10.105, 1.888, 18.694], [1.372, 2.237, 22.814], [6.486, 6.52, 16.93], [3.127, 3.533, 22.454], [1.496, 6.13, 19.206], [6.628, 3.54, 22.458], [1.094, 3.188, 18.218], [4.882, 9.931, 22.874], [3.011, 2.068, 18.693], [10.125, 7.533, 20.856], [3.105, 7.588, 18.71], [6.46, 1.373, 17.032], [10.192, 5.76, 17.399], [8.131, 2.566, 14.456], [5.34, 10.286, 16.912], [6.632, 10.26, 21.06], [8.384, 9.938, 22.872], [6.785, 2.278, 18.726], [3.132, 5.004, 21.062], [3.161, 6.319, 17.046], [6.458, 7.696, 18.668], [10.128, 10.259, 21.05], [3.447, 3.948, 18.097], [3.126, 2.283, 20.866], [1.599, 4.346, 15.485], [4.882, 0.874, 21.352], [10.131, 8.786, 22.44], [1.379, 0.871, 21.339], [10.12, 2.287, 20.86], [3.512, 1.084, 16.98], [4.918, 6.44, 19.203], [8.677, 3.414, 18.546], [8.38, 2.245, 22.823], [4.882, 6.122, 21.35], [10.244, 2.715, 14.383], [3.133, 8.785, 22.444], [6.642, 7.538, 20.865], [3.135, 7.531, 20.861], [3.133, 10.256, 21.053], [4.876, 4.683, 22.882], [1.449, 8.585, 18.489], [4.597, 8.913, 18.309], [1.381, 7.49, 22.809], [4.912, 1.333, 19.224], [1.585, 4.915, 17.457], [8.212, 4.998, 17.442], [8.391, 7.494, 22.822], [6.63, 5.01, 21.068], [6.928, 9.176, 17.374], [8.379, 0.878, 21.345], [1.38, 6.117, 21.343], [4.787, 4.923, 16.864], [4.874, 2.24, 22.827], [6.299, 4.121, 17.964], [4.886, 7.49, 22.82], [8.381, 4.688, 22.878], [10.13, 5.004, 21.058], [8.217, 4.148, 15.746], [6.636, 8.788, 22.45], [10.127, 3.534, 22.45], [1.382, 9.931, 22.864], [3.788, 1.906, 15.427], [6.124, 7.247, 15.316], [0.14, 10.022, 14.532], [7.44, 7.677, 14.286], [2.206, 1.83, 14.506], [9.332, 0.05, 12.689], [0.089, 4.288, 11.249], [5.183, 5.832, 14.819], [2.604, 6.059, 14.095], [5.694, 4.64, 13.515], [2.847, 9.533, 13.942], [2.525, 8.648, 11.463], [1.666, 3.89, 12.899], [6.373, 3.103, 13.862], [8.032, 0.598, 14.785], [1.556, 0.205, 13.855]]}, "structure_after_r2SCAN": {"cell_angstrom": [10.5, 10.5, 28.0], "elements": "Si O Si O O O O O O Si O O O O Si Si O Si O Si O O O O Si O Si Si O O Si O O Si Si Si O O O Si O Si O O O Si Si Si Si O O O O O O O O O O O Si Si O O Si O O Si O O O O O O O Hf Hf O O Hf O O O Hf O O Hf O Hf O O Hf O Hf O O Hf Hf O O Hf O O Hf O O O O Hf Hf Hf O O O O O Hf O Hf O O O O O O O O Hf Hf O O O Hf Hf Hf O O O O O O Hf Hf O Al Al O O O Na Na O Na Al O Na O O O Al", "tags": "0001010000110101000111100111100111110110010100100001100100011101111000111121211111212121212121111122121121212222111221222221121112212212122212221111111111111111", "positions_angstrom": [[9.522, 5.212, 6.34], [1.116, 10.161, 7.551], [8.882, 2.516, 6.334], [5.122, 8.696, 15.128], [2.77, 6.05, 5.508], [8.726, 2.453, 12.414], [8.828, 3.955, 5.557], [6.67, 3.954, 8.906], [2.35, 8.626, 5.626], [1.227, 9.735, 5.961], [9.271, 7.15, 12.378], [7.084, 5.426, 12.626], [7.623, 1.512, 6.067], [4.532, 8.17, 10.127], [9.323, 7.994, 6.28], [3.472, 4.445, 9.08], [2.025, 3.406, 5.246], [4.542, 7.228, 8.791], [2.175, 1.933, 7.296], [4.498, 9.653, 13.952], [8.638, 0.864, 10.446], [0.892, 1.705, 9.68], [3.077, 2.138, 11.436], [5.944, 7.46, 7.972], [6.15, 8.318, 6.592], [5.006, 9.369, 12.417], [0.133, 7.088, 11.505], [9.891, 7.818, 9.388], [2.731, 0.263, 9.563], [8.635, 5.38, 7.708], [1.447, 2.0, 5.839], [6.427, 9.95, 10.204], [6.499, 2.272, 10.745], [7.67, 6.907, 12.675], [1.205, 3.124, 14.247], [2.008, 1.108, 10.81], [1.71, 0.561, 5.118], [4.292, 3.08, 9.298], [6.816, 7.712, 11.512], [3.375, 7.465, 6.076], [9.518, 6.581, 5.498], [8.115, 2.362, 10.984], [7.717, 8.217, 6.172], [4.416, 5.728, 9.321], [3.365, 7.484, 7.702], [2.111, 4.739, 6.222], [2.916, 3.729, 11.778], [8.258, 4.146, 8.683], [6.875, 0.624, 7.233], [3.033, 4.495, 7.517], [9.944, 7.774, 7.786], [4.887, 0.587, 14.585], [1.339, 0.304, 12.016], [5.924, 9.937, 6.685], [8.842, 2.826, 7.932], [8.613, 8.695, 9.81], [4.935, 7.755, 5.621], [0.576, 4.932, 6.72], [10.242, 9.147, 5.592], [0.492, 8.417, 10.475], [7.941, 10.134, 9.662], [5.826, 2.669, 9.335], [5.98, 1.523, 8.225], [1.431, 6.628, 12.221], [5.73, 8.787, 11.094], [8.75, 3.697, 10.187], [9.996, 6.327, 10.085], [1.67, 0.915, 8.449], [10.326, 1.927, 5.962], [8.086, 10.448, 8.078], [2.402, 4.397, 10.318], [4.183, 4.437, 12.41], [8.402, 0.915, 18.975], [9.502, 8.275, 16.868], [1.473, 4.581, 22.554], [9.204, 9.878, 15.706], [8.478, 6.026, 21.024], [9.928, 0.832, 16.706], [8.337, 6.518, 18.802], [10.378, 7.364, 18.302], [4.41, 3.513, 15.42], [1.492, 0.865, 18.961], [6.721, 2.19, 20.548], [10.206, 1.765, 18.369], [1.466, 2.138, 22.491], [6.58, 6.509, 16.694], [3.222, 3.433, 22.13], [1.598, 6.055, 18.912], [6.723, 3.44, 22.134], [1.211, 3.036, 17.821], [4.976, 9.832, 22.55], [3.078, 2.012, 18.4], [10.22, 7.433, 20.533], [3.19, 7.536, 18.406], [6.63, 1.433, 16.672], [10.298, 5.65, 17.137], [8.086, 2.456, 14.375], [5.429, 10.361, 16.799], [6.726, 10.16, 20.737], [8.479, 9.838, 22.548], [6.935, 2.251, 18.425], [3.226, 4.904, 20.738], [3.225, 6.263, 16.749], [6.55, 7.675, 18.397], [10.223, 10.159, 20.727], [3.541, 3.912, 17.906], [3.221, 2.183, 20.542], [1.659, 4.296, 15.246], [4.976, 0.775, 21.028], [10.226, 8.687, 22.116], [1.474, 0.772, 21.016], [10.215, 2.187, 20.536], [3.566, 1.06, 16.703], [5.007, 6.349, 18.861], [8.809, 3.319, 18.182], [8.474, 2.145, 22.5], [4.976, 6.022, 21.027], [10.248, 2.577, 14.371], [3.228, 8.685, 22.12], [6.736, 7.438, 20.542], [3.23, 7.432, 20.538], [3.228, 10.156, 20.73], [4.97, 4.584, 22.558], [1.522, 8.496, 18.145], [4.71, 8.844, 18.083], [1.476, 7.39, 22.486], [5.058, 1.153, 18.815], [1.684, 4.827, 17.203], [8.31, 4.962, 17.181], [8.486, 7.394, 22.499], [6.725, 4.911, 20.745], [7.042, 9.223, 17.164], [8.474, 0.779, 21.022], [1.475, 6.018, 21.02], [4.884, 4.919, 16.71], [4.969, 2.14, 22.504], [6.421, 4.104, 17.764], [4.981, 7.391, 22.497], [8.475, 4.588, 22.555], [10.225, 4.905, 20.734], [8.191, 4.188, 15.457], [6.731, 8.688, 22.126], [10.222, 3.434, 22.126], [1.477, 9.832, 22.541], [3.872, 1.913, 15.181], [6.155, 7.232, 15.118], [0.164, 9.875, 14.371], [7.471, 7.648, 14.096], [2.242, 1.765, 14.357], [9.432, 0.116, 12.575], [0.009, 4.27, 11.3], [5.222, 5.818, 14.637], [2.74, 6.021, 14.056], [5.705, 4.56, 13.397], [2.91, 9.475, 13.835], [2.584, 8.596, 11.526], [1.589, 3.743, 12.74], [6.37, 2.995, 13.678], [8.036, 0.44, 14.478], [1.59, 0.115, 13.794]]}, "run_times": ["melt and quench of 2 cells with the learned potential PET-MAD, 64 runs (160 atoms): 2,497 to 6,176 s each on 4 vCPUs (AMD EPYC, Intel Xeon).", "r²SCAN relaxation, 125 runs (160 atoms): 102 to 936 s each on 16 vCPUs (AMD EPYC, Intel Xeon).", "HSE06 single point, 4 runs (160 atoms): 386 to 855 s each on 16 vCPUs (AMD EPYC, Intel Xeon)."]}